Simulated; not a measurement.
{"formula": "KCuThSeS2", "space_group": "Cmcm", "property": "band gap", "method": {"name": "HSE06, without phonons or spin–orbit coupling, but for the values that name the coupling", "program": "dft", "known_error": "In our tests on 80 compounds of Cu or Ag, HSE06 missed the measured gap by 0.35 eV on average, and was usually too narrow."}, "notes": ["The change that spin–orbit coupling makes to the gap is from HSE06 made self-consistent with it.", "Coordinates of k are in the reciprocal axes of the conventional cell."], "structure": {"cell": {"a": 4.097, "b": 14.015, "c": 10.794}, "sites": [["K", "4c", 0, 0.2436, 0.25], ["Cu", "4c", 0, 0.5289, 0.25], ["Th", "4a", 0, 0, 0], ["Se", "4c", 0, 0.9236, 0.25], ["S", "8f", 0, 0.378, 0.5738]], "relaxed_in": "r²SCAN+rVV10", "starting_structure": "a calculated one from the Open Quantum Materials Database"}, "values": {"band_gap_eV": 2.76, "gap_type": "indirect, but nearly direct", "valence_top_at": "Γ", "conduction_bottom_at": "zone-boundary point k = (0, 1, 0)", "least_direct_gap_eV": 2.78, "least_direct_gap_at": "zone-boundary point k = (0, 1, 0)", "band_gap_with_spin_orbit_eV": 2.74, "least_direct_gap_with_spin_orbit_eV": 2.77}, "ground_state": {"method": "r²SCAN+rVV10", "program": "dft", "energy_above_hull_meV_per_atom": 5, "band_gap_eV": 2.11, "band_gap_with_spin_orbit_eV": 2.1, "magnetic_order": "none"}, "run_times": {"this_property": ["HSE06 single point, 2 runs (12 atoms): 15 s (12 k-points) and 27 s (48 k-points) on 16 vCPUs (Intel Xeon).", "HSE06+SOC single point (12 atoms, 12 k-points): 63 s on 16 vCPUs (Intel Xeon).", "Together these used 28 vCPU-minutes."]}}